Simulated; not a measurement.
{"material": "amorphous SiO₂/largely crystalline HfO₂ with an oxide layer of 50% Sr and 50% Ti", "family": "dipole layers between amorphous silica and largely crystalline hafnia", "design": {"dopant": "Sr", "codopant": "Ti", "share": 50}, "added_cations_1e14_per_cm2": {"Sr": 3.63, "Ti": 3.63}, "method": "Learned potentials made this structure. NEP89 quenched the two films, and PET-MAD relaxed them, and then, with every mass set to 25 u, melted the middle of the stack at 5000 K, held it at 3200 K for 4.5 ps, cooled it to 1400 K in 9 ps and then to 100 K, and relaxed it. r²SCAN at 500 eV (PAW, Γ point, dipole correction) then relaxed it for up to 12 steps, towards 0.12 eV/Å. Atoms tagged 0 stayed where the potentials put them, and those tagged 2 moved as one body. The undoped stacks' and crystalline oxides' values were calculated beforehand in the DFT code, with the same PAW files. A threshold shift is the vacuum step of a blank, which is the same stack with a layer of HfO₂, less this stack's.", "check_against_measurements": "This method missed its check: for six elements, differences between mean shifts were 0.32 V off, where 0.25 was allowed and predicting no change gives 0.44. That supports a large change's direction, and not its size. The other quantities are unchecked. Measured with Sr alone, in other stacks: the most negative of five caps of unknown dose (Kirsch et al., Applied Physics Letters, 2008), whose shifts were 0.25 to 0.6 V in size (Sivasubramani et al., VLSI Symposium 2007). Measured with Ti alone, in other stacks: about +0.25 V for 1 nm of its oxide (Maeng et al., Applied Physics Letters 96, 082905, 2010).", "limits": "There is no silicon channel, gate metal or fixed charge, and the layer was put at the interface by hand. The potentials have no explicit long-range electrostatics. PET-MAD's energies favour large dipoles more than r²SCAN's do, so it probably exaggerates differences between layers. The slab's free faces can set its gap. The melt's height is fixed by an assumed volume for each oxide, which the added thickness mostly repeats.", "note": "This is one small glass. Its step scatters from glass to glass by 0.6 to 1.2 V, depending on the layer, so only the mean of many is a prediction. A state's shares are as the DFT code divides it among the atoms, and another division would give other shares.", "zero_of_the_shifts": "The blank only adds HfO₂ to HfO₂, which should shift nothing, yet its vacuum step lies 0.26 ± 0.05 V from that of the stack with no layer, for an unknown cause. So the zero of these shifts is unsure by about that much, and those from the blank were mostly more negative than the measured ones.", "threshold_shift_of_all_cells_V": {"mean": -0.597, "standard_error": 0.075, "cells": 128, "mean_from_the_stack_with_no_layer": -0.332}, "r2SCAN": {"vacuum_step_hafnia_less_silica_eV": -1.221, "slab_gap_eV": 3.455, "highest_filled_state_shares": {"O": 0.96, "Si": 0.0, "Hf": 0.04, "Sr": 0.0, "Ti": 0.0}, "lowest_empty_state_shares": {"O": 0.24, "Si": 0.0, "Hf": 0.09, "Sr": 0.01, "Ti": 0.66}, "threshold_shift_V": 0.13, "largest_force_left_eV_per_angstrom": 0.058, "dopants": {"Sr": {"effective_coordination_number": 5.63, "oxygen_bond_angstrom": 2.55, "share_of_its_oxygens_on_Si": 0.39, "share_of_its_oxygens_on_Hf": 0.57}, "Ti": {"effective_coordination_number": 4.14, "oxygen_bond_angstrom": 1.841, "share_of_its_oxygens_on_Si": 0.25, "share_of_its_oxygens_on_Hf": 0.56}}, "Si_O_Si_bridges": 43, "oxygens_on_one_Si": 10, "O_O_bonds": 0}, "structure_from_the_learned_potentials": {"cell_angstrom": [10.5, 10.5, 29.0], "elements": "O O O Si O O Si Si O O O O O O Si O O Si Si O O O Si O O Si Si Si Si O O O Si Si O O O O O O O O O Si O Si O O O O O O Si Si Si O Si O Si O Si O O Si O Si Si O O O O O O O Hf Hf O O O Hf O O O Hf O Hf Hf O O O O Hf O Hf O O Hf O Hf O Hf O O Hf O Hf O O O O O O Hf O O O O Hf Hf Hf O O O O O Hf O Hf O O O Hf Hf Hf O O Hf O Hf O O O O O Sr Ti O O Ti O O Ti Ti O Sr O O O Sr O O O O Sr", "tags": "01010100010011000111100111110000001010000111001100110011100000001111001121211112211112222111111121111222212212222111221122211112121121122122112111111111111111111111", "positions_angstrom": [[1.491, 1.993, 8.779], [2.282, 4.437, 10.098], [9.067, 2.102, 5.273], [8.788, 8.5, 14.076], [9.126, 8.83, 7.431], [7.469, 9.456, 14.224], [10.117, 4.784, 8.155], [3.852, 3.66, 6.442], [1.049, 8.034, 7.498], [5.06, 8.55, 10.082], [8.272, 7.332, 5.43], [5.706, 0.946, 8.0], [7.604, 1.804, 10.036], [0.308, 10.2, 8.7], [5.2, 6.271, 7.057], [8.322, 10.027, 5.236], [3.523, 3.583, 8.002], [0.925, 0.751, 9.736], [2.902, 5.792, 10.795], [4.442, 5.614, 11.365], [7.555, 7.705, 10.687], [2.605, 4.09, 5.53], [10.39, 8.672, 8.433], [1.901, 0.116, 10.787], [9.259, 6.095, 11.719], [8.731, 1.89, 11.243], [6.567, 8.976, 10.453], [8.594, 4.825, 10.949], [1.323, 4.971, 5.904], [8.034, 4.657, 5.627], [4.728, 7.453, 6.051], [4.507, 6.543, 8.504], [7.152, 0.854, 8.751], [3.943, 8.838, 6.347], [2.743, 7.228, 10.019], [4.949, 4.838, 6.352], [9.605, 4.746, 9.665], [9.481, 3.463, 7.451], [6.614, 1.457, 5.554], [8.233, 0.871, 7.532], [0.058, 4.29, 5.165], [7.226, 9.834, 9.274], [2.525, 2.542, 12.809], [3.936, 7.898, 9.151], [1.112, 4.947, 7.532], [1.286, 8.006, 5.885], [10.141, 1.308, 10.694], [3.664, 2.253, 10.318], [4.82, 10.1, 5.92], [6.773, 6.34, 7.318], [9.051, 3.462, 11.698], [10.056, 7.96, 9.884], [9.26, 3.594, 5.834], [5.319, 1.043, 6.41], [2.708, 3.037, 9.274], [6.586, 9.892, 11.756], [3.845, 2.183, 11.936], [9.29, 6.03, 7.516], [9.034, 8.709, 5.806], [0.013, 8.662, 5.157], [8.076, 6.075, 6.434], [2.578, 8.879, 5.496], [1.52, 6.485, 5.408], [8.101, 0.973, 5.909], [4.332, 0.76, 12.598], [5.673, 4.754, 12.061], [9.099, 7.637, 11.173], [8.161, 5.239, 17.094], [3.565, 8.89, 7.926], [4.25, 2.17, 6.014], [4.554, 8.292, 12.956], [5.096, 3.239, 12.219], [6.857, 5.381, 23.137], [6.703, 4.285, 19.816], [4.145, 5.618, 23.237], [4.685, 9.466, 19.42], [9.439, 10.32, 18.727], [8.267, 3.931, 14.916], [3.376, 9.643, 21.078], [4.261, 1.716, 23.276], [8.169, 0.267, 23.279], [9.98, 9.322, 14.918], [6.079, 7.579, 15.553], [8.093, 8.794, 19.155], [2.707, 6.168, 17.403], [6.926, 7.309, 22.45], [1.363, 3.574, 21.667], [5.223, 7.331, 23.67], [10.442, 3.499, 23.256], [1.588, 8.373, 13.654], [1.722, 0.188, 15.402], [3.085, 7.11, 13.581], [3.033, 3.047, 16.967], [9.495, 3.678, 16.677], [8.317, 1.367, 20.866], [6.088, 5.323, 13.518], [9.519, 9.089, 23.072], [1.307, 0.533, 19.712], [2.056, 4.61, 16.263], [6.977, 7.141, 18.971], [4.511, 7.276, 16.968], [7.985, 8.067, 23.843], [8.272, 6.192, 21.306], [9.135, 5.118, 22.83], [5.652, 1.965, 21.843], [9.801, 1.633, 19.439], [2.675, 2.125, 22.194], [4.855, 5.406, 21.422], [6.606, 10.142, 19.665], [2.291, 5.031, 22.674], [2.94, 0.008, 23.436], [8.444, 9.022, 21.361], [6.347, 3.887, 21.688], [1.778, 6.796, 20.011], [0.379, 1.693, 17.58], [0.529, 3.658, 15.34], [10.218, 6.778, 23.316], [4.134, 8.945, 22.906], [9.861, 10.437, 16.726], [7.018, 5.703, 15.337], [4.592, 3.666, 23.751], [5.453, 0.026, 23.396], [7.98, 3.306, 22.735], [0.373, 5.174, 17.4], [9.543, 7.228, 18.992], [8.149, 5.563, 19.16], [2.24, 3.35, 19.758], [9.346, 1.81, 22.613], [3.213, 7.997, 15.545], [0.167, 0.361, 23.224], [4.198, 7.602, 18.934], [2.334, 1.803, 18.499], [6.789, 0.126, 21.77], [0.911, 6.944, 18.29], [9.15, 3.397, 18.724], [2.838, 7.359, 23.132], [1.648, 0.229, 21.703], [0.795, 8.668, 17.134], [1.254, 6.836, 21.925], [5.759, 8.78, 21.503], [0.234, 1.961, 21.192], [0.03, 5.092, 21.258], [0.796, 8.805, 22.039], [3.866, 0.621, 18.649], [3.862, 1.715, 15.015], [5.413, 9.842, 13.155], [5.389, 5.499, 16.677], [8.085, 9.351, 17.008], [6.472, 9.29, 15.946], [9.37, 8.567, 12.49], [8.493, 6.999, 14.586], [1.602, 8.952, 15.431], [7.891, 2.154, 14.417], [8.493, 1.338, 12.75], [4.143, 5.059, 19.188], [8.866, 1.562, 15.955], [2.037, 6.081, 12.124], [6.255, 2.081, 14.706], [0.791, 4.244, 13.006], [5.175, 10.198, 14.973], [2.705, 5.376, 14.581], [6.974, 4.828, 11.002], [5.342, 9.186, 17.4], [0.808, 0.119, 12.804]]}, "structure_after_r2SCAN": {"cell_angstrom": [10.5, 10.5, 29.0], "elements": "O O O Si O O Si Si O O O O O O Si O O Si Si O O O Si O O Si Si Si Si O O O Si Si O O O O O O O O O Si O Si O O O O O O Si Si Si O Si O Si O Si O O Si O Si Si O O O O O O O Hf Hf O O O Hf O O O Hf O Hf Hf O O O O Hf O Hf O O Hf O Hf O Hf O O Hf O Hf O O O O O O Hf O O O O Hf Hf Hf O O O O O Hf O Hf O O O Hf Hf Hf O O Hf O Hf O O O O O Sr Ti O O Ti O O Ti Ti O Sr O O O Sr O O O O Sr", "tags": "01010100010011000111100111110000001010000111001100110011100000001111001121211112211112222111111121111222212212222111221122211112121121122122112111111111111111111111", "positions_angstrom": [[1.491, 1.993, 8.779], [2.251, 4.407, 10.08], [9.067, 2.102, 5.273], [8.69, 8.44, 14.014], [9.126, 8.83, 7.431], [7.348, 9.363, 14.154], [10.117, 4.784, 8.155], [3.852, 3.66, 6.442], [1.049, 8.034, 7.498], [5.045, 8.557, 10.069], [8.272, 7.332, 5.43], [5.706, 0.946, 8.0], [7.588, 1.804, 10.028], [0.294, 10.201, 8.697], [5.2, 6.271, 7.057], [8.322, 10.027, 5.236], [3.523, 3.583, 8.002], [0.92, 0.754, 9.725], [2.878, 5.77, 10.754], [4.417, 5.577, 11.304], [7.53, 7.667, 10.606], [2.605, 4.09, 5.53], [10.39, 8.672, 8.433], [1.87, 0.106, 10.788], [9.227, 6.075, 11.685], [8.72, 1.875, 11.225], [6.562, 8.96, 10.413], [8.57, 4.801, 10.924], [1.323, 4.971, 5.904], [8.034, 4.657, 5.627], [4.728, 7.453, 6.051], [4.507, 6.543, 8.504], [7.152, 0.854, 8.751], [3.943, 8.838, 6.347], [2.721, 7.213, 9.988], [4.949, 4.838, 6.352], [9.614, 4.71, 9.667], [9.481, 3.463, 7.451], [6.614, 1.457, 5.554], [8.233, 0.871, 7.532], [0.058, 4.29, 5.165], [7.228, 9.826, 9.244], [2.564, 2.505, 12.772], [3.924, 7.895, 9.147], [1.112, 4.947, 7.532], [1.286, 8.006, 5.885], [10.135, 1.34, 10.652], [3.666, 2.214, 10.272], [4.82, 10.1, 5.92], [6.773, 6.34, 7.318], [8.999, 3.444, 11.701], [10.052, 7.943, 9.868], [9.26, 3.594, 5.834], [5.319, 1.043, 6.41], [2.705, 3.02, 9.262], [6.61, 9.861, 11.721], [3.871, 2.133, 11.887], [9.29, 6.03, 7.516], [9.034, 8.709, 5.806], [0.013, 8.662, 5.157], [8.076, 6.075, 6.434], [2.578, 8.879, 5.496], [1.52, 6.485, 5.408], [8.101, 0.973, 5.909], [4.351, 0.705, 12.522], [5.654, 4.719, 11.989], [9.061, 7.605, 11.124], [8.083, 5.164, 17.006], [3.565, 8.89, 7.926], [4.25, 2.17, 6.014], [4.525, 8.237, 12.896], [5.126, 3.19, 12.124], [6.722, 5.28, 23.03], [6.579, 4.192, 19.718], [4.01, 5.517, 23.13], [4.56, 9.347, 19.332], [9.317, 10.233, 18.638], [8.166, 3.86, 14.851], [3.232, 9.539, 20.97], [4.126, 1.614, 23.169], [8.034, 0.165, 23.172], [9.872, 9.277, 14.837], [5.982, 7.493, 15.488], [7.986, 8.697, 19.063], [2.595, 6.105, 17.291], [6.791, 7.207, 22.344], [1.228, 3.473, 21.561], [5.088, 7.23, 23.563], [10.308, 3.397, 23.149], [1.513, 8.302, 13.59], [1.626, 0.126, 15.321], [3.044, 7.072, 13.535], [2.929, 2.976, 16.885], [9.41, 3.592, 16.59], [8.181, 1.267, 20.763], [6.044, 5.285, 13.447], [9.384, 8.987, 22.965], [1.165, 0.453, 19.602], [1.959, 4.53, 16.162], [6.862, 7.051, 18.861], [4.416, 7.172, 16.902], [7.85, 7.965, 23.736], [8.137, 6.09, 21.199], [9.0, 5.016, 22.724], [5.517, 1.863, 21.736], [9.669, 1.544, 19.348], [2.54, 2.023, 22.088], [4.72, 5.304, 21.315], [6.48, 10.031, 19.562], [2.156, 4.929, 22.567], [2.805, -0.094, 23.329], [8.309, 8.92, 21.255], [6.212, 3.785, 21.582], [1.655, 6.695, 19.903], [0.258, 1.622, 17.477], [0.433, 3.596, 15.227], [10.083, 6.676, 23.21], [3.999, 8.844, 22.799], [9.756, 10.356, 16.649], [6.94, 5.636, 15.282], [4.457, 3.564, 23.644], [5.318, -0.076, 23.29], [7.845, 3.204, 22.628], [0.283, 5.066, 17.316], [9.431, 7.135, 18.899], [8.035, 5.473, 19.073], [2.125, 3.241, 19.659], [9.211, 1.709, 22.506], [3.136, 7.948, 15.475], [0.032, 0.259, 23.117], [4.098, 7.475, 18.865], [2.211, 1.705, 18.387], [6.654, 0.024, 21.664], [0.792, 6.843, 18.187], [9.036, 3.313, 18.632], [2.703, 7.257, 23.025], [1.513, 0.127, 21.596], [0.672, 8.585, 17.042], [1.12, 6.734, 21.818], [5.624, 8.678, 21.396], [0.099, 1.866, 21.094], [-0.111, 4.988, 21.143], [0.662, 8.703, 21.932], [3.716, 0.494, 18.538], [3.79, 1.628, 14.96], [5.409, 9.777, 13.109], [5.303, 5.398, 16.598], [7.979, 9.264, 16.911], [6.358, 9.205, 15.893], [9.29, 8.54, 12.442], [8.418, 6.94, 14.528], [1.515, 8.884, 15.361], [7.824, 2.099, 14.348], [8.515, 1.264, 12.708], [4.035, 4.923, 19.071], [8.757, 1.486, 15.88], [2.003, 6.056, 12.071], [6.182, 1.983, 14.6], [0.811, 4.165, 12.899], [5.084, 10.128, 14.915], [2.653, 5.328, 14.513], [6.952, 4.808, 10.934], [5.213, 9.09, 17.33], [0.686, 0.037, 12.763]]}, "run_times": ["melt and quench of 2 cells with the learned potential PET-MAD, 64 runs (164 atoms): 2,207 to 5,026 s each on 4 vCPUs (AMD EPYC, Intel Xeon).", "r²SCAN relaxation, 128 runs (164 atoms): 118 to 1,129 s each on 16 vCPUs (AMD EPYC, Intel Xeon).", "HSE06 single point, 4 runs (164 atoms): 443 to 894 s each on 16 vCPUs (AMD EPYC, Intel Xeon)."]}